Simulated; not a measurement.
{"formula": "V4MnNi15", "space_group": "P4/mmm", "property": "magnetic ground state among collinear orders", "method": {"name": "r²SCAN", "program": "dft", "known_error": "On metals of V to Ni other than oxides and halides in our tests, it told rightly whether a magnet has a net moment or is an antiferromagnet in 82 of 96, made strong magnets' net moments 14% too large on average, and gave moments to 13 of 22 that have no magnetic order. Its competing phases and elements may have used any of our builds. Put on one zero, their energies agreed within 0.13 meV per atom in nine of ten, but about one magnetic run in fifty ended in another state."}, "notes": ["The moments are spins alone, and a site's is that within a sphere whose radius is about 0.4 of its atom's shortest bond.", "A label such as V1 counts that element's sites, in the structure's order.", "The polarisation is averaged over about 0.1 eV.", "Moments that are too large can reverse the polarisation's sign, as they do in iron.", "In our tests r²SCAN made most magnetic metals' net moments too large, a few by over half. A weak moment can be several times too large, and even a large one may not be real."], "caution": "Some of these results are doubtful; see the notes after them.", "values": {"magnetic_order": "ferromagnetic", "kind_of_order_is_decided_in_this_method": false, "net_moment_μB_per_formula_unit": 7.46, "magnetisation_T": 0.4, "site_moments_μB": {"V1": 0.23, "V2": 1.06, "Mn": 3.75, "Ni1": 0.43, "Ni5": 0.17, "Ni6": -0.05}, "spin_polarisation_at_fermi_level_percent": 85, "list_of_orders": [{"order": "parallel spins", "energy_meV_per_magnetic_atom": 0}, {"order": "parallel spins on Mn with V2 opposed", "energy_meV_per_magnetic_atom": 7.4}, {"order": "spins opposed in none of the Mn–Mn pairs at 3.53 Å, none at 4.99 Å and half at 17.65 Å", "energy_meV_per_magnetic_atom": 17.2}, {"order": "spins opposed in half of the Mn–Mn pairs at 3.53 Å, half at 4.99 Å and all at 17.65 Å", "energy_meV_per_magnetic_atom": 27}, {"order": "spins opposed in all of the Mn–Mn pairs at 3.53 Å, none at 4.99 Å and all at 17.65 Å", "energy_meV_per_magnetic_atom": 34}]}, "structure": {"cell": {"a": 3.529, "c": 17.653}, "sites": [["V", "2g", 0, 0, 0.1976], ["V", "2g", 0, 0, 0.4003], ["Mn", "1a", 0, 0, 0], ["Ni", "1c", 0.5, 0.5, 0], ["Ni", "2e", 0, 0.5, 0.5], ["Ni", "2h", 0.5, 0.5, 0.2024], ["Ni", "2h", 0.5, 0.5, 0.3996], ["Ni", "4i", 0, 0.5, 0.104], ["Ni", "4i", 0, 0.5, 0.2996]], "relaxed_in": "r²SCAN", "starting_structure": "a calculated one from the Alexandria database"}, "ground_state": {"method": "r²SCAN", "program": "dft", "energy_above_hull_meV_per_atom": 43}, "notes_on_the_results": {"notes": ["By their coarse meshes of k-points, the list's energies can be several meV off.", "The magnetic order is undecided, since the lowest states are too close to rank with confidence. One of them has a net moment of 1.2 μB per formula unit, and the values are for another.", "This is the lowest state found from nine collinear starts. The list's distances and energies, per magnetic atom, are from rougher runs with fewer k-points, on the structure relaxed from parallel spins. With the two compared states relaxed and with the full k-points, the best other state lies 1.3 meV per magnetic atom higher. The best other state turns over less often than the simplest orders do, as with two layers up and two down, or unevenly, as with one spin in four. Against parallel spins, the lowest of the simplest lies at +31 meV per magnetic atom with the full k-points. The list leaves out further states, from +34 up. The atoms that count as magnetic here are half of the V and all of the Mn."]}}